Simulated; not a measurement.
{"property": "XPS core-level shifts at a defect", "host": "crystalline InGaZnO₄, with Ga and Zn ordered in rows", "formula": "InGaZnO4", "space_group": "P2/m", "defect": "Mg on a site of Zn next to W on a site of In", "symbol": "Mg_Zn–W_In(+3)", "charge": 3, "series": ["Core-level shifts of W in crystalline InGaZnO₄, with Ga and Zn ordered in rows", "Core-level shifts of Mg in crystalline InGaZnO₄, with Ga and Zn ordered in rows", "Core-level shifts of the host's atoms around a guest on a site of Zn next to W on a site of In in crystalline InGaZnO₄, with Ga and Zn ordered in rows"], "method": "Every value is calculated by DFT, and not measured, in the plane-wave PAW program VASP 6.6.1. The cell has 168 sites, on a lattice from r²SCAN in our DFT code, with one mean-value k-point, a cutoff of 410 eV, a finer grid for the density than usual and the PAW files Ga_d_GW, In_d, Mg_GW, O, W_sv and Zn. The start is the lowest state of this charge in an earlier search of many sites, shapes and spins, in r²SCAN and HSE06. Its relaxation is in the meta-GGA r²SCAN, as a closed shell. That state's bonds, charges and core levels are used to choose at most three atoms, within 5.5 Å of the defect. On that structure, r²SCAN, the screened hybrid HSE06 and the GGA PBEsol give each one's binding energy as the difference of two total energies (ΔSCF), without and with a whole core hole. Its electron leaves the cell, the valence electrons relax, and the atoms and the other core electrons are held. The hole has no spin, and there is no spin–orbit coupling. Such an energy holds a constant of the PAW file, so only its shift is given, from a reference in the same supercell. Our own code aligns each cell with the perfect one by its far atoms' core levels, and takes out the potential of a charged defect's images, as Kumagai and Oba's point charges (Phys. Rev. B 89, 195205) in the crystal's calculated static permittivity. Bader charges are from critic2, with the smooth valence density summed in the whole density's basins, so they can differ from all-electron ones. The warm-ups start from neutral atoms' density, which in a charged cell draws a harmless warning from VASP's mixer (BRMIX).", "definitions": "A positive shift is to a higher binding energy. It's that between two peaks of one sample, with one Fermi level, in the limit of few defects. A defect that moves the Fermi level also moves all the peaks together, which isn't counted. A charged defect's own potential is counted, with no screening by free carriers or by a nearby defect of the other sign. The initial-state part is from the Kohn–Sham core level in the ground state, and the screening part is the rest, which is negative where the electrons screen the hole better than at the reference. The final state is the one that an SCF with a closed shell reached, and there are no satellites, widths or intensities. Few atoms lie beside a dilute defect, so a shift doesn't show that its peak could be seen. A small v is a vacancy.", "lab_check": "This method missed its lab check, whose mark was a mean miss of 25%. On 36 shifts of a host's atom with one or two known bonds changed, r²SCAN's mean miss was 0.63 eV, or 56% of the measured shifts' mean size (59% in HSE06 and 52% in PBEsol). Of the 34 that were measured at 0.3 eV or more, it gave 33 the right sign and 1 almost no shift, but it gave the smaller shift of Si–H in silicon the wrong sign. All are lines of O, C, Si, Ge or As, so no metal's line was checked, and none was measured at a lone defect in a bulk crystal. They are of the same bond at a surface, at an interface or in a film, where its strain, screening and charge differ. Our shift was too large in 13 of the 14 where our defect was charged (mostly O–H), and too small in 15 of the 22 where it was neutral. On 6 shifts between two forms of a guest, mostly in heavily doped or implanted samples, r²SCAN's mean miss was 2.55 eV (89%), with every sign right. Most of that miss is from two shifts in SiO₂ between forms of opposite charge, which it made about 2.5 times too large.", "known_error": "In our tests in r²SCAN, a cell about twice as large moved 35 shifts at 16 charged defects by a mean 0.02 eV (1.5% of their mean size) and at most 0.08, and 12 shifts at 6 neutral ones by a mean 0.04 eV (6%) and at most 0.15, at a deep defect in silicon. A cutoff of 600 eV with harder PAW files for the light elements moved 20 shifts by a mean 0.01 eV (0.7%). Like atoms' core levels in the perfect cells differ by up to 0.04 eV, and mostly by under 0.01, so a shift of under 0.1 eV means little. Searching 61 defects again, with three times the random moves, found a lower state at 7 of their 183 stable charges (4%).", "notes": ["In our test on one pair of gas molecules, the frozen core of this PAW file for Mg made the Mg 2p shift 13% larger than all-electron ΔSCF's in PySCF."], "lines": [{"line": "W 4f", "atom": "W1", "which": "the defect's own W", "neighbours_in_r²SCAN": "6 O at 1.87 to 2.05 Å", "Bader_charge_in_r²SCAN_e": 3.07, "against": "the line of W_Ga(+3) in the same crystal", "note": "With the hole in the reference the lowest empty level lies only 0.12 eV in r²SCAN and 0.13 eV in PBEsol above the highest filled one, at this k-point, and the far atoms feel only part of the charge that they do of a hole in the perfect crystal (66% in r²SCAN and 66% in PBEsol). So some charge may have fallen towards that hole, or another final state may lie close by, and this shift is less sure.", "shift_eV": {"r²SCAN": -0.35, "HSE06": -0.34, "PBEsol": -0.37}, "agreement_between_methods": "The three methods agree on the sign. They span 0.03 eV, or 8% of their mean size.", "parts_in_r²SCAN_eV": {"initial_state": -0.18, "screening": -0.17}, "alignment_and_images_included_in_r²SCAN_eV": -0.14, "reference_sites_in_r²SCAN": [{"neighbours": "5 O at 1.79 to 2.10 Å", "Bader_charge_e": 2.94}]}, {"line": "Mg 2p", "atom": "Mg2", "which": "the defect's own Mg", "neighbours_in_r²SCAN": "5 O at 1.95 to 2.12 Å", "Bader_charge_in_r²SCAN_e": 1.68, "against": "the line of Mg_Zn(0) in the same crystal", "shift_eV": {"r²SCAN": 0.91, "HSE06": 0.93, "PBEsol": 0.89}, "agreement_between_methods": "The three methods agree on the sign. They span 0.04 eV, or 4% of their mean size.", "parts_in_r²SCAN_eV": {"initial_state": 0.91, "screening": 0.0}, "alignment_and_images_included_in_r²SCAN_eV": 0.73, "reference_sites_in_r²SCAN": [{"neighbours": "5 O at 1.97 to 2.21 Å", "Bader_charge_e": 1.67}]}, {"line": "O 1s", "atom": "O4", "which": "the O whose bonds the defect changes most, or one of several such, which is on or near a site of its own, 1.9 Å from the nearest part of the defect", "neighbours_in_r²SCAN": "1 W at 1.88 Å, 1 Mg at 2.09 Å and 1 In at 2.32 Å", "Bader_charge_in_r²SCAN_e": -1.22, "against": "the line of O on the same kind of site in the perfect crystal", "shift_eV": {"r²SCAN": 1.59, "HSE06": 1.67, "PBEsol": 1.44}, "shift_from_the_mean_line_of_all_its_sites_eV": {"r²SCAN": 1.35, "HSE06": 1.43, "PBEsol": 1.21}, "agreement_between_methods": "The three methods agree on the sign. They span 0.23 eV, or 15% of their mean size.", "parts_in_r²SCAN_eV": {"initial_state": 1.72, "screening": -0.13}, "alignment_and_images_included_in_r²SCAN_eV": 0.75, "reference_sites_in_r²SCAN": [{"share": 0.25, "neighbours": "2 Ga at 1.88 to 2.15 Å and 2 Zn at 1.97 to 1.98 Å", "Bader_charge_e": -1.3, "shift_from_the_mean_eV": 0.07}, {"share": 0.25, "neighbours": "2 Ga at 1.89 to 1.90 Å and 2 Zn at 1.99 to 2.34 Å", "Bader_charge_e": -1.3, "shift_from_the_mean_eV": 0.27}, {"is_this_atom's": true, "share": 0.25, "neighbours": "1 Zn at 1.98 Å and 3 In at 2.15 to 2.17 Å", "Bader_charge_e": -1.28, "shift_from_the_mean_eV": -0.24}, {"share": 0.25, "neighbours": "1 Ga at 1.94 Å and 3 In at 2.21 to 2.23 Å", "Bader_charge_e": -1.3, "shift_from_the_mean_eV": -0.1}]}], "structure_in_r²SCAN": {"shape": "One W lies on a 6-fold site of In, with 6 O at 1.87 to 2.05 Å. One Mg lies on a 5-fold site of Zn, with 5 O at 1.95 to 2.12 Å. Those two atoms are 3.66 Å apart. Of the host's other atoms, these have drawn together: In–O from 3.38 to 2.38 Å. The site of In that holds W is of kind 2 of 2, which has 6 O at 2.15 to 2.21 Å in the perfect crystal.", "largest_force_eV_per_Å": 0.04, "triplet_above_the_closed_shell_at_this_structure_and_k_point_eV": 2.47, "nearest_and_most_shifted_atoms": {"columns": "atom, x, y and z (Å from the defect's middle), Bader charge (e), and initial-state shift (eV; Ga 2p, In 3d, Mg 2p, O 1s, W 4f and Zn 2p) from its own site in the perfect crystal, or for one of the defect's own atoms from its reference", "rows": ["W1 0.818 0.490 1.560 +3.07 -0.18", "Mg2 -0.818 -0.489 -1.560 +1.68 +0.91", "O3 -0.439 1.328 2.662 -1.17 +1.76", "O4 -0.501 -0.326 0.502 -1.22 +1.72", "O5 0.970 -1.101 2.603 -1.21 +1.59", "O6 -0.888 -2.421 -1.798 -1.37 +0.47", "O7 -2.546 0.370 -1.280 -1.37 +0.51", "O8 0.866 0.495 -1.802 -1.35 +0.57", "O9 0.888 2.145 0.454 -1.26 +1.42", "O10 2.353 1.335 2.523 -1.25 +1.38", "O11 2.326 -0.342 0.454 -1.28 +1.20", "O12 -0.968 -0.501 -3.672 -1.34 +1.00", "Ga13 -0.878 -2.415 -3.966 +1.93 +0.69", "Zn14 0.812 0.456 -4.070 +1.33 +0.80", "Ga15 -2.507 0.435 -4.196 +1.89 +0.88", "Zn16 0.795 -3.338 -1.374 +1.33 +0.80", "In17 -2.627 0.400 1.099 +1.94 +1.20", "In18 -0.847 -2.482 1.769 +1.94 +1.31"]}, "references": {"Mg_Zn(0)": "One Mg lies on a 5-fold site of Zn, with 5 O at 1.97 to 2.21 Å.", "W_Ga(+3)": "One W lies on a 5-fold site of Ga, with 5 O at 1.79 to 2.10 Å."}, "primitive_cell_Å": ["6.6346 0.0248 0.0275", "-1.6479 2.8543 0.0000", "1.6985 0.9806 8.6074"], "supercell_matrix": [[-2, -3, 1], [0, 3, -1], [-1, -3, -1]], "nearest_image_Å": 13.2}, "run_times": ["r²SCAN relaxation in VASP, with core levels and a triplet's single point, 3 runs (168 atoms): 1,449 to 2,508 s each on 16 vCPUs (AMD EPYC, Intel Xeon).", "r²SCAN relaxation of the perfect cell in VASP, with core levels (168 atoms): 1,183 s on 16 vCPUs (AMD EPYC).", "r²SCAN single point in VASP, and its Bader charges in critic2, 4 runs (168 atoms): 670 to 1,144 s each on 16 vCPUs (AMD EPYC, Intel Xeon).", "r²SCAN single points without a core hole and with each, in VASP, from a semilocal warm-up, 4 runs (168 atoms): 2,516 to 8,863 s each on 16 vCPUs (AMD EPYC).", "HSE06 single point without a core hole, in VASP, from a semilocal warm-up, 4 runs (168 atoms): 2,584 to 3,777 s each on 16 vCPUs (AMD EPYC, Intel Xeon).", "HSE06 single point with a core hole, in VASP, from a semilocal warm-up, 9 runs (168 atoms): 2,634 to 4,525 s each on 16 vCPUs (AMD EPYC, Intel Xeon).", "PBEsol single points without a core hole and with each, in VASP, from a semilocal warm-up, 4 runs (168 atoms): 452 to 3,202 s each on 16 vCPUs (AMD EPYC).", "PBEsol single point without a core hole, in VASP, from a semilocal warm-up (168 atoms): 293 s on 16 vCPUs (AMD EPYC)."]}